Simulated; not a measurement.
{"formula": "InAl2P3", "space_group": "Cc", "property": "point defect", "of": {"defect": "C on P's site", "site": ["P", "4a", 0.1067, 0.4179, 0.3672]}, "method": {"name": "r²SCAN supercell at one k-point, searched from several starting structures in PBEsol, corrected for its size, and set against HSE06's band edges", "program": "VASP 6.6.1, with our DFT code for the band edges and the permittivity, and pydefect 0.10.1 for the correction", "known_error": "Twenty-four acceptors' levels were 0.26 eV from measured ones on average, and mostly too deep; formation energies were 0.5 eV off for Schottky and Frenkel pairs, nearly all in halides, and a like calculation of neutral oxygen vacancies was 0.8 eV off."}, "notes": ["Charges from +1 to −1 were calculated, in a supercell of 48 atoms whose images lie 10.5 Å apart. There, at one mean-value k-point, away from Γ, VASP relaxed twelve defect structures with PBEsol, and then, with r²SCAN, the best at each charge that the defect held. A relaxation stops, often at its first step in the second functional, once it is predicted to gain under 4 meV more in the first or 8 meV in the second, and that gain is counted. One that runs out of steps may have up to 50 meV left. The size correction (after Kumagai and Oba) uses a static permittivity of 10.4 to 10.5 by axis. Of three sites it is on the one that is lowest at a charge of −1, by 0.01 and 0.09 eV in PBEsol. Its other charges were started only there, and on another site its levels may differ.", "Only the nearest neighbours are listed, so longer bonds may be left out.", "The remaining notes are on the crystal's structure and ground state.", "The gap in r²SCAN is typically 20 to 30% too narrow, by our tests."], "structure": {"cell": {"a": 6.87, "b": 11.917, "c": 6.865, "beta": 109.34}, "sites": [["In", "4a", 0, 0.0863, 0], ["Al", "4a", 0.0002, 0.4172, 1], ["Al", "4a", 0.0007, 0.2535, 0.5006], ["P", "4a", 0.1067, 0.4179, 0.3672], ["P", "4a", 0.1331, 0.2609, 0.869], ["P", "4a", 0.137, 0.093, 0.3906]], "relaxed_in": "r²SCAN", "starting_structure": "a calculated one from the Alexandria database"}, "values": {"host_band_gap_eV": 2.32, "stable_charges": [0, -1], "transition_levels": [{"charges": "0/-1", "above_valence_band_eV": 0.07, "below_conduction_band_eV": 2.25, "kind": "shallow acceptor"}], "formation_energy_with_fermi_level_at_valence_band_top_eV": {"+1": 3.17, "0": 2.77, "-1": 2.83}, "formation_energy_with_fermi_level_in_mid_gap_eV": 1.67, "growth_for_these_energies": {"favours_the_defect": "most", "chemical_potentials_from_elements_at_0_K_eV": {"C": 0.0, "P": -0.76}, "in_equilibrium_with": ["elemental C", "elemental In", "solid InP from the Materials Project"]}}, "ground_state": {"method": "r²SCAN", "program": "our DFT code", "energy_above_hull_meV_per_atom": 3, "magnetic_order": "none"}, "notes_on_the_results": {"notes": ["Aligned by the mean electrostatic potential, HSE06's valence-band top lies 0.29 eV below r²SCAN's, and its conduction-band bottom 0.06 eV above r²SCAN's, whose gap is 1.96 eV with the supercell's settings. Unless it is said below, a deep level stays put while those edges move, so its depth changes by that edge's shift.", "The level (0/−1) is shallow: no deeper state of its hole was found by a search that began in PBEsol, and a hydrogen-like model with a calculated band mass of 0.53 free-electron masses binds it by roughly 0.065 eV. No positive state was found to be stable in the gap (though the crossing (+1/−1) lies only 0.17 eV inside the valence band).", "At a charge of −1, it has 3 Al at 2.01 Å and 1 In at 2.25 Å, where P had 3 Al at 2.38 Å and 1 In at 2.55 Å.", "At a charge of +1 it or the atoms near it can rearrange, but the best such structure that was found misses being stable by 0.40 eV where it comes nearest: it has 1 P at 1.99 Å and 3 Al at 2.02 to 2.05 Å, where P had 3 Al at 2.38 Å and 1 In at 2.55 Å (of which 1 In is now 3.82 Å away), and lies 0.9 Å off the site, and one P atom has moved 1.0 Å towards the defect's site.", "These energies put the crystal 3 meV per atom above its competing phases of other formulas, which is within the functional's error, so it is taken as level with them, which narrows the chemical potentials' range or fixes them."]}, "run_times": {"this_property": ["Our DFT code, r²SCAN single point (12 atoms, 36 k-points): 9 s on 4 vCPUs (Intel Xeon 6975P-C).", "Our DFT code, HSE06 single point (12 atoms, 36 k-points): 42 s on 16 vCPUs (AMD EPYC).", "Our DFT code, r²SCAN single point with band energies (12 atoms, 80 k-points, bands at 4 k-points): 13 s on 4 vCPUs (Intel Xeon Platinum 8375C).", "Our DFT code, r²SCAN DFPT Γ-point phonons, permittivity and Born charges with their ground state (12 atoms, 4×4×4 k-mesh, 6×6×6 k-mesh for the density and further k-points of its own for the field's response): 7 s on one H100 GPU.", "pydefect, finite-size charge corrections, 11 runs: 2 to 3 s each on 4 vCPUs, summing to 26 s.", "Its runs, timed or not, include those on the perfect crystal, and any on an element, but not those behind its hull of competing phases."]}}